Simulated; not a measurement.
{"formula": "BaS2", "space_group": "C2/c", "property": "lattice thermal conductivity", "of": {"temperature_K": 600}, "method": {"name": "the phonons' Boltzmann equation with three-phonon, four-phonon and isotope scattering, and wave-like tunnelling between branches, on forces from r²SCAN+rVV10", "program": "The DFT code, phono3py 4.13 and FourPhonon 1.3, with our own scripts for the force constants", "known_error": "In our tests near 300 K, some in PBEsol, crystals that were too anharmonic for this method or had imaginary modes came out at 0.3 to 4 times the measured value."}, "notes": ["Wavevectors q are in the reciprocal axes of the conventional cell.", "The remaining notes are on the crystal's structure and ground state.", "The gap in r²SCAN+rVV10 is typically 20 to 30% too narrow, by our tests."], "caution": "Some of these results are doubtful; see the notes after them.", "structure": {"cell": {"a": 9.302, "b": 4.739, "c": 9.03, "beta": 118.32}, "sites": [["Ba", "4e", 0, 0.1437, 0.25], ["S", "8f", 0.1612, 0.353, 0.0221]], "relaxed_in": "r²SCAN+rVV10", "starting_structure": "a measured one from the Crystallography Open Database"}, "values": {"conductivity_W_per_m_K": null}, "ground_state": {"method": "r²SCAN+rVV10", "program": "dft", "energy_above_hull_meV_per_atom": 6, "magnetic_order": "none"}, "notes_on_the_results": {"notes": ["The conductivity isn't settled, since in displacements as large as thermal motion's at 600 K the cubic forces are 34.2% of the harmonic ones, and we trust force constants of the lattice at rest only up to 30%. Its phonons' widths are on average 6.2% of their frequencies. The fitted force constants give no imaginary phonon.", "The solution itself came to 1.58 W/(m K), as a mean over directions. That and the figures below may be far off, and count as no values. In our tests, crystals that were too anharmonic mostly came out at 0.4 to 0.9 times their measured conductivities, but CuI at 4 times. The force constants were fitted to the forces in 244 randomly displaced supercells, with Born charges found by perturbation theory with r²SCAN.", "By direction, the solution came to 1.42 W/(m K) along a, 1.67 along b and 1.59 along c, and its principal values are 1.42, 1.67 and 1.67. The lowest lies 6° from a.", "The heat capacity is 1.39 MJ/(m³ K). In displacements as large as classical thermal motion's, the cubic forces are 34% of the harmonic ones. The strongest bonds set that figure, which says little of a loosely held atom. Over all the modes, most of which carry little heat, the phonons' widths are on average 6.2% of their frequencies, and would be 2.7% without four-phonon scattering. Four-phonon collisions make 18% of the scattering of those that carry the heat.", "Half of the heat is carried by phonons below 42 cm⁻¹, and nine tenths below 98, in a spectrum that reaches 475 and whose widest gap runs from 220 to 469. Half is carried by free paths of over 11 nm, in modes that hold 2.0% of the heat capacity. Half is carried by phonons that are faster than 1.9 km/s, and half by those that live longer than 5.4 ps. These medians follow whichever modes still carry the heat, so more scattering can raise them.", "By frequency, in steps of 20 cm⁻¹ from zero, the shares of the heat are 18, 30, 22, 13, 7 and 5%, with 4% above 120. By branch, counted from the lowest at each wavevector, the first 6 carry 23, 25, 30, 5, 6 and 4%, and the other 12 together 7%.", "These are the 8 modes with the largest shares of the heat on this mesh of 1,890 wavevectors, each with its number of equivalent wavevectors, its frequency, speed and lifetime, and their joint share: branch 3 at q = (0, 0, 1/9), ×2, 19 cm⁻¹, 4.0 km/s, 58 ps, 2.7%; branch 3 at q = (0, 1/15, 0), ×2, 17 cm⁻¹, 3.7 km/s, 62 ps, 2.6%; branch 3 at q = (1/7, 0, 0), ×2, 23 cm⁻¹, 4.0 km/s, 29 ps, 1.6%; branch 3 at q = (1/7, 1/15, −1/9), ×4, 27 cm⁻¹, 3.8 km/s, 20 ps, 1.5%; branch 3 at q = (1/7, 0, −1/9), ×2, 23 cm⁻¹, 4.1 km/s, 23 ps, 1.3%; branch 2 at q = (0, 1/15, 1/9), ×4, 12 cm⁻¹, 1.8 km/s, 79 ps, 1.3%; branch 3 at q = (0, 1/15, 1/9), ×4, 28 cm⁻¹, 4.1 km/s, 14 ps, 1.2%; branch 3 at q = (1/7, 1/15, 0), ×4, 29 cm⁻¹, 3.7 km/s, 13 ps, 1.0%. The modes nearest Γ also stand for the longer waves that the mesh misses, so their shares, and those of the lowest frequencies, depend on the mesh. The four-phonon rates are sampled at random, so the lifetime and share of a mode that is scattered mostly that way can be far off.", "It would be 22% higher without four-phonon scattering, the same with one isotope of each element, and 1% lower by relaxation times, which treat every collision as resisting the flow. Tunnelling between modes gives 10% of it, or 0.15 W/(m K), which is left out of the shares of the heat above. Our own correction for the longest sound waves, which phono3py's mesh samples poorly, gives 8% of the conductivity. In grains of 100 nm, whose walls scatter every phonon, it is 1.28 W/(m K), or 81% as much. Of the heat in those grains, tunnelling aside, half is carried below 49 cm⁻¹ and nine tenths below 104, and the lowest three branches carry 73%. With the bulk crystal's tunnelling, the conductivity within such a grain is 1.18 W/(m K) along a, 1.36 along b and 1.26 along c. Tunnelling isn't calculated again for the mean values without four-phonon scattering, with one isotope of each element and in grains, but is held at 0.15 W/(m K).", "By the fitted force constants, the lowest optical mode at Γ is 69 cm⁻¹, moving the atoms mostly along a, with 92% of its kinetic energy on Ba; and the lowest mode of the waves that double the cell, at q = (0, 0, 1/2), is 30 cm⁻¹, with 75% of its kinetic energy on Ba and 25% on S. Under 40 cm⁻¹ the fit can be off by tens of cm⁻¹, and can hide a weak instability.", "At 600 K its phonons are strongly damped. Heat then also shifts their frequencies, which is left out, and can change the value by a third or more.", "A separate calculation of its harmonic spectrum, by frozen waves, found no imaginary mode at its own wavevectors.", "The remaining notes are on the crystal's structure and ground state.", "Learned potentials relaxed some other structures of this formula and put them higher, and DFT didn't calculate them, so one may still be lower."]}, "run_times": {"this_property": ["Drawing of randomly displaced supercells: 2 s on 4 vCPUs (AMD EPYC).", "r²SCAN+rVV10 single point, 96 runs: from 5 s (30 atoms, 8 k-points) to 25 s (30 atoms, 2×2×2 k-mesh) on 16 vCPUs (Intel Xeon), summing to 16 min.", "r²SCAN+rVV10 single point, 152 runs: from 14 s (18 atoms, 2×2×2 k-mesh) to 62 s (18 atoms, 16 k-points) on 4 vCPUs (Intel Xeon), summing to 1.7 h.", "r²SCAN DFPT permittivity and Born charges with their ground state (6 atoms, 98 k-points, further k-points of its own for the field's response): 14 s on 16 vCPUs (AMD EPYC).", "phono3py and FourPhonon, phonon Boltzmann transport with three-phonon scattering and randomly sampled four-phonon processes, after a fit of force constants to given forces (6 atoms, 1,890 three-phonon q-points): 7.0 min on 16 vCPUs (Intel Xeon).", "Together these used 13 vCPU-hours."]}}